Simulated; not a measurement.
{"series": "insertion in a surface bond, as the reaction changes (crystal: Si; face: (001)-2×1; cover of the other sites: H; strain: strained by +3.0% in its plane; at a surface Si atom)", "what_changes": "the reaction", "about": "These values are gathered from the members' own records, and the series may have further members that aren't given here. A pair of members is compared in the methods that have both. The methods disagree on it if two put it in opposite orders, each by more than any stated margin, and it's otherwise too close to tell if one is within that margin. Signs are counted likewise. A percentage is null where the mean size is within the margin. Agreement between methods doesn't show that they're right.", "quantities": [{"quantity": "the largest rise on the whole way from the reactants to the products, any desorption included, in eV", "methods_and_checks": ["Plane-wave PAW DFT on slabs in the DFT code, with no zero-point terms. A learned potential proposed the structures, r²SCAN+rVV10 converged them, and any other method is a single point on those. This sort of step hasn't been checked against measurements. Where 17 of our saddles' energies from the gas were set against experiments, mostly for small molecules on silicon and metals, r²SCAN+rVV10 was off by 0.38 eV on average (70% of their mean size), and too low in 16. On the same structures the error was 0.30 eV (55%) in rev-vdW-DF2, 0.28 eV (51%) in RPBE. RPBE has no dispersion term, so can put a state that dispersion binds, as it does a large adsorbed molecule, far too high. The methods' agreement is therefore also counted without it. A value “on a cluster” is a hybrid's on the slab, corrected to the named method on a cluster that is cut from it, and so isn't independent of that hybrid's."], "members": [{"member": "SiCl₂(g) + H* → SiHCl₂*", "r²SCAN+rVV10": 0.61, "CCSD(T) on a cluster": 0.77, "HSE06-D3(BJ)": 0.78, "rev-vdW-DF2": 0.7, "RPBE": 0.71, "ωB97M-V": 0.89}, {"member": "SiH₂(g) + H* → SiH₃*", "note": "No saddle was found. Its own record lists a doubt.", "r²SCAN+rVV10": 0.0}]}, {"quantity": "the reaction energy, in eV", "methods_and_checks": ["Plane-wave PAW DFT on slabs in the DFT code, with no zero-point terms. A learned potential proposed the structures, r²SCAN+rVV10 converged them, and any other method is a single point on those. This sort of step hasn't been checked against measurements. Where 17 of our saddles' energies from the gas were set against experiments, mostly for small molecules on silicon and metals, r²SCAN+rVV10 was off by 0.38 eV on average (70% of their mean size), and too low in 16. On the same structures the error was 0.30 eV (55%) in rev-vdW-DF2, 0.28 eV (51%) in RPBE. RPBE has no dispersion term, so can put a state that dispersion binds, as it does a large adsorbed molecule, far too high. The methods' agreement is therefore also counted without it. A value “on a cluster” is a hybrid's on the slab, corrected to the named method on a cluster that is cut from it, and so isn't independent of that hybrid's."], "members": [{"member": "SiCl₂(g) + H* → SiHCl₂*", "r²SCAN+rVV10": -2.05, "CCSD(T) on a cluster": -1.98, "HSE06-D3(BJ)": -2.19, "rev-vdW-DF2": -1.76, "RPBE": -1.1, "ωB97M-V": -1.85}, {"member": "SiH₂(g) + H* → SiH₃*", "note": "Its own record lists a doubt.", "r²SCAN+rVV10": -2.98, "CCSD(T) on a cluster": -2.74, "HSE06-D3(BJ)": -3.03, "rev-vdW-DF2": -2.75, "RPBE": -2.48, "ωB97M-V": -2.68}], "agreement": {"margin": 0.03, "all methods but CCSD(T) on a cluster and RPBE": {"on_each_member's_sign": {"agree": 2, "disagree": 0}, "on_each_pair's_order": {"agree": 1, "disagree": 0}}, "all methods": {"on_each_member's_sign": {"agree": 2, "disagree": 0}, "on_each_pair's_order": {"agree": 1, "disagree": 0}}, "HSE06-D3(BJ) against r²SCAN+rVV10": {"on_each_member's_sign": {"agree": 2, "disagree": 0}, "on_each_pair's_order": {"agree": 1, "disagree": 0}, "mean_difference": -0.095, "mean_absolute_difference_as_percent_of_the_mean_size": 3.8, "mean_absolute_difference_in_changes_between_members_as_percent_of_their_mean_size": 9.7}, "rev-vdW-DF2 against r²SCAN+rVV10": {"on_each_member's_sign": {"agree": 2, "disagree": 0}, "on_each_pair's_order": {"agree": 1, "disagree": 0}, "mean_difference": 0.26, "mean_absolute_difference_as_percent_of_the_mean_size": 10.3, "mean_absolute_difference_in_changes_between_members_as_percent_of_their_mean_size": 6.5}, "ωB97M-V against r²SCAN+rVV10": {"on_each_member's_sign": {"agree": 2, "disagree": 0}, "on_each_pair's_order": {"agree": 1, "disagree": 0}, "mean_difference": 0.25, "mean_absolute_difference_as_percent_of_the_mean_size": 9.9, "mean_absolute_difference_in_changes_between_members_as_percent_of_their_mean_size": 10.8}, "CCSD(T) on a cluster against r²SCAN+rVV10": {"on_each_member's_sign": {"agree": 2, "disagree": 0}, "on_each_pair's_order": {"agree": 1, "disagree": 0}, "mean_difference": 0.155, "mean_absolute_difference_as_percent_of_the_mean_size": 6.2, "mean_absolute_difference_in_changes_between_members_as_percent_of_their_mean_size": 18.3}, "RPBE against r²SCAN+rVV10": {"on_each_member's_sign": {"agree": 2, "disagree": 0}, "on_each_pair's_order": {"agree": 1, "disagree": 0}, "mean_difference": 0.725, "mean_absolute_difference_as_percent_of_the_mean_size": 28.8, "mean_absolute_difference_in_changes_between_members_as_percent_of_their_mean_size": 48.4}}}]}